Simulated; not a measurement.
{"formula": "Ba3SrCa2Te6", "space_group": "C2/m", "property": "relaxed structure and formation energy", "method": {"name": "r²SCAN+rVV10", "program": "dft", "known_error": "On compounds with a large volume per atom in our tests, it missed measured formation enthalpies by 0.06 eV per atom and volumes by 1.7% on average. Its competing phases and elements may have used any of our builds. Put on one zero, their energies agreed within 0.13 meV per atom in nine of ten, but about one magnetic run in fifty ended in another state."}, "notes": ["A learned potential took the relaxation's first steps, and DFT finished it. No distortion of lower symmetry was looked for, except any that an order of spins or orbitals brings, so the crystal may be unstable against one.", "The values with spin–orbit coupling rest on a further run, with no atom moved. All the others leave it out.", "The hull is built from a list of measured and predicted phases of these elements, in the same method. Most of those were relaxed by a learned potential and then loosely by DFT, which in a few left the potential's cell as it was.", "A label such as Ba1 counts that element's sites, in the structure's order.", "The formation energy is relative to bcc Ba, fcc Sr (ferromagnetic in r²SCAN+rVV10, unlike the real metal; the moments lower that metal by about 8 meV per Sr atom), fcc Ca and trigonal Te.", "Our list of phases has no other structure of this formula, so none was compared.", "The gap in r²SCAN+rVV10 is typically 20 to 30% too narrow, by our tests.", "With spin–orbit coupling a gap in r²SCAN+rVV10 is usually too narrow, so it needn't be nearer the real one than the gap without."], "values": {"formation_energy_eV_per_atom": -2.016, "energy_above_hull_meV_per_atom": 23, "cohesive_energy_eV_per_atom": 4.36, "band_gap_eV": 1.83, "gap_is_direct": false, "least_direct_gap_eV": 2.0, "density_g_per_cm3": 4.87, "volume_Å3_per_atom": 38.23, "magnetic_order": "none", "formation_energy_with_spin_orbit_eV_per_atom": -2.008, "band_gap_with_spin_orbit_eV": 1.58, "least_direct_gap_with_spin_orbit_eV": 1.75, "dimensions_of_bonding": 3, "is_polar": false, "nearest_neighbours_Å": {"Ca–Te": 3.23, "Sr–Te": 3.31, "Ba–Te": 3.43}, "neighbours": {"Ba1": "6 Te (4 at 3.43 and 2 at 3.48 Å) [BaTe₆ octahedron, angles 86 to 94°]", "Ba2": "6 Te (1 at 3.43, 2 at 3.48 and 3 at 3.49 Å) [BaTe₆ octahedron, angles 86 to 94°]", "Sr": "6 Te (4 at 3.31 and 2 at 3.33 Å) [SrTe₆ octahedron, angles 86 to 94°]", "Ca": "6 Te (1 at 3.23, 2 at 3.25 and 3 at 3.26 Å) [CaTe₆ octahedron, angles 86 to 94°]", "Te1": "2 Ca at 3.26 Å, 1 Sr at 3.33 Å and 3 Ba (1 at 3.43 and 2 at 3.49 Å)", "Te2": "3 Ca (1 at 3.23 and 2 at 3.25 Å) and 3 Ba at 3.48 Å", "Te3": "1 Ca at 3.26 Å, 2 Sr at 3.31 Å and 3 Ba (2 at 3.43 and 1 at 3.49 Å)"}, "lowest_mixture_of_other_formulas": [{"formula": "BaTe", "space_group": "Fm-3m", "share_of_atoms": 0.5, "formation_energy_eV_per_atom": -2.114, "structure_is_from": "the Materials Project"}, {"formula": "CaTe", "space_group": "Fm-3m", "share_of_atoms": 0.333, "formation_energy_eV_per_atom": -1.927, "structure_is_from": "the Materials Project"}, {"formula": "SrTe", "space_group": "Fm-3m", "share_of_atoms": 0.167, "formation_energy_eV_per_atom": -2.04, "structure_is_from": "the Materials Project"}], "energy_above_that_mixture_meV_per_atom": 23}, "structure": {"cell": {"a": 20.774, "b": 4.76, "c": 9.539, "beta": 103.43}, "sites": [["Ba", "2a", 0, 0, 0], ["Ba", "4i", 0.3341, 0, 0.6678], ["Sr", "2c", 0, 0, 0.5], ["Ca", "4i", 0.3321, 0, 0.165], ["Te", "4i", 0.1645, 0, 0.5994], ["Te", "4i", 0.1722, 0, 0.0693], ["Te", "4i", 0.4934, 0, 0.2552]], "relaxed_in": "r²SCAN+rVV10", "before_relaxation": {"source": "a calculated one from the Alexandria database", "space_group": "C2/m", "cell": {"a": 20.961, "b": 4.807, "c": 9.623, "beta": 103.34}, "sites": [["Ba", "2a", 0, 0, 0], ["Ba", "4i", 0.3339, 0, 0.6681], ["Sr", "2c", 0, 0, 0.5], ["Ca", "4i", 0.3322, 0, 0.1653], ["Te", "4i", 0.1643, 0, 0.5995], ["Te", "4i", 0.1724, 0, 0.0685], ["Te", "4i", 0.4934, 0, 0.2555]]}}, "notes_on_the_results": {"notes": ["Through its 6 Te, Ba1 shares edges with 6 Ba, 2 Sr and 4 Ca, and corners with 4 Sr and 2 Ca. Through its 6 Te, Ba2 shares edges with 6 Ba, 2 Sr and 4 Ca, and corners with 1 Sr and 5 Ca. Through its 6 Te, Sr shares edges with 6 Ba, 2 Sr and 4 Ca, and corners with 6 Ba. Through its 6 Te, Ca shares edges with 6 Ba, 2 Sr and 4 Ca, and corners with 6 Ba.", "No moments survive from a start with parallel spins.", "The band gap is indirect, from Γ to the zone-boundary point k = (1, 0, 0). The least direct gap lies at a point near k = (0.44, 0, 0). Here k is in the reciprocal axes of the conventional cell."]}, "run_times": {"relaxation_and_ground_state": ["The learned potential PET-MAD, first guess at the structure, which DFT may not use (12 atoms): 9 s on 4 vCPUs (Intel Xeon).", "r²SCAN+rVV10 single point, 2 runs (12 atoms): 10 s (15 k-points) and 19 s (24 k-points, spin-polarised) on 4 vCPUs (AMD EPYC).", "r²SCAN+rVV10 relaxation, 2 runs (12 atoms): 10 s (24 k-points, 5 steps) and 15 s (96 k-points, 2 steps) on 16 vCPUs (AMD EPYC).", "r²SCAN+rVV10 single point with band energies, 2 runs (12 atoms, 24 k-points): 11 s (bands at 44 k-points) and 15 s (bands at 74 k-points) on 16 vCPUs (AMD EPYC).", "r²SCAN+rVV10 single point with band energies (12 atoms, 24 k-points, bands at 11 k-points): 15 s on 4 vCPUs (AMD EPYC).", "r²SCAN+rVV10+SOC single point with band energies, 2 runs (12 atoms, 15 k-points): 19 s (bands at 12 k-points) and 27 s (with a search for the band edges over many further k-points) on 16 vCPUs (AMD EPYC).", "Together these used 29 vCPU-minutes."]}}